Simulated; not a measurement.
{"formula": "Pt2SeS3", "space_group": "C2/m", "property": "lattice thermal conductivity", "of": {"temperature_K": 300}, "method": {"name": "the phonons' Boltzmann equation with three-phonon, four-phonon and isotope scattering, and wave-like tunnelling between branches, on forces from r²SCAN+rVV10", "program": "The DFT code, phono3py 4.13 and FourPhonon 1.3, with our own scripts for the force constants", "known_error": "In our test of r²SCAN+rVV10 near 300 K on 14 crystals of layers or chains, and none of molecules, it was typically a factor of 1.4 from the measured value, and mostly too high."}, "notes": ["Se and S are ordered here on sites with like surroundings, over which a real sample may mix them at random. The conductivity is the ordered model's. Scattering by disorder is left out, so the disordered alloy's may be several times lower, above all where it mixes unlike masses.", "The conductivity is a mean over directions, for the perfect lattice as it is at 0 K, whether or not that survives to this temperature.", "The force constants were fitted to the forces in 118 randomly displaced supercells, with Born charges found by perturbation theory with r²SCAN.", "Across weak bonds the value is the least sure: in three layered crystals, other random supercells moved it by 11 to 24%, and the ratio of the best direction to the worst by up to 37%.", "The strongest bonds set the cubic forces' share, which says little of a loosely held atom.", "The carriers' medians are weighted by the heat that each mode carries, and that of the free path needn't be the product of the other two. These medians follow whichever modes still carry the heat, so more scattering can raise them.", "The carriers' speed along a direction is only its part that way, and the figures that name no direction are of the mean.", "Branches are counted from the lowest at each wavevector.", "The phonons' mesh has 850 wavevectors, and a listed mode's share of the heat is that of all its equivalent wavevectors together. The modes nearest Γ also stand for the longer waves that the mesh misses, so their shares, and those of the lowest frequencies, depend on the mesh.", "The grains' walls are taken to scatter every phonon. The values by axis within one grain include tunnelling.", "An element's sites are numbered in the order in which the structure lists them.", "Wavevectors q are in the reciprocal axes of the conventional cell.", "The values leave out spin–orbit coupling."], "caution": "The crystal's structure or ground state is in some doubt; see the notes after the results.", "values": {"conductivity_W_per_m_K": 65, "conductivity_by_axis_W_per_m_K": {"a": 38, "b": 110, "c": 82}, "principal_conductivities_W_per_m_K": [2.1, 82, 110], "isotopically_pure_conductivity_W_per_m_K": 68, "conductivity_in_100_nm_grains_W_per_m_K": 21, "conductivity_by_axis_within_one_100_nm_grain_W_per_m_K": {"a": 12, "b": 35, "c": 26}, "frequency_below_which_heat_is_carried_in_100_nm_grains_cm-1": {"50%": 84, "90%": 140}, "percent_of_heat_by_the_lowest_three_branches_in_100_nm_grains": 31, "lattice_thermal_diffusivity_mm2_per_s": 36, "isochoric_heat_capacity_MJ_per_m3_K": 1.79, "heat_carriers": {"median_free_path_nm": 220, "median_speed_km_per_s": 2.8, "median_lifetime_ps": 65, "percent_of_heat_capacity_that_carries_half_the_heat": 3.8}, "heat_carriers_along_the_best_direction": {"median_speed_km_per_s": 2.4, "median_lifetime_ps": 62, "percent_of_heat_capacity_that_carries_half_the_heat": 2.9}, "heat_carriers_along_the_worst_direction": {"median_speed_km_per_s": 0.97, "median_lifetime_ps": 100, "percent_of_heat_capacity_that_carries_half_the_heat": 0.23}, "frequency_below_which_heat_is_carried_cm-1": {"50%": 70, "90%": 119}, "percent_of_heat_by_frequency_cm-1": {"0 to 40": 24, "40 to 60": 18, "60 to 80": 21, "80 to 100": 15, "100 to 120": 12, "120 to 140": 5, "over 140": 5}, "percent_of_heat_by_branch": {"1": 8, "2": 14, "3": 20, "4": 10, "5": 14, "6": 8, "7 to 36": 25}, "modes_that_carry_the_most_heat": [{"branch": 3, "at": "q = (1/5, 1/17, 0)", "equivalent_wavevectors": 4, "frequency_cm-1": 27, "speed_km_per_s": 4.4, "lifetime_ps": 370, "percent_of_heat": 1.7}, {"branch": 3, "at": "q = (0, 1/17, 0)", "equivalent_wavevectors": 2, "frequency_cm-1": 26, "speed_km_per_s": 4.7, "lifetime_ps": 580, "percent_of_heat": 1.7}, {"branch": 3, "at": "q = (1/5, 1/17, −1/5)", "equivalent_wavevectors": 4, "frequency_cm-1": 36, "speed_km_per_s": 4.6, "lifetime_ps": 270, "percent_of_heat": 1.3}, {"branch": 3, "at": "q = (1/5, 0, −1/5)", "equivalent_wavevectors": 2, "frequency_cm-1": 25, "speed_km_per_s": 4.7, "lifetime_ps": 400, "percent_of_heat": 1.1}, {"branch": 3, "at": "q = (0, 0, 1/5)", "equivalent_wavevectors": 2, "frequency_cm-1": 26, "speed_km_per_s": 4.5, "lifetime_ps": 400, "percent_of_heat": 1.1}, {"branch": 3, "at": "q = (0, 1/17, 1/5)", "equivalent_wavevectors": 4, "frequency_cm-1": 36, "speed_km_per_s": 4.5, "lifetime_ps": 210, "percent_of_heat": 0.9}, {"branch": 3, "at": "q = (2/5, 1/17, −1/5)", "equivalent_wavevectors": 4, "frequency_cm-1": 37, "speed_km_per_s": 4.5, "lifetime_ps": 230, "percent_of_heat": 0.9}, {"branch": 3, "at": "q = (2/5, 0, −1/5)", "equivalent_wavevectors": 2, "frequency_cm-1": 26, "speed_km_per_s": 4.3, "lifetime_ps": 340, "percent_of_heat": 0.7}], "heat_capacity_weighted_anharmonic_linewidth_percent_of_frequency": 0.26, "cubic_forces_at_classical_thermal_displacements_percent_of_harmonic": 14, "four_phonon_percent_of_heat_carrying_phonons_scattering": 6, "tunnelling_percent_of_conductivity": 0}, "structure": {"cell": {"a": 15.162, "b": 3.567, "c": 12.349, "beta": 131.97}, "sites": [["Pt", "4i", 0.2466, 0, 0.121], ["Pt", "4i", 0.2524, 0, 0.625], ["Se", "4i", 0.1252, 0, 0.1906], ["S", "4i", 0.1465, 0, 0.7059], ["S", "4i", 0.3602, 0, 0.5471], ["S", "4i", 0.3606, 0, 0.0514]], "relaxed_in": "r²SCAN+rVV10", "starting_structure": "a calculated one from the Alexandria database"}, "ground_state": {"method": "r²SCAN+rVV10", "program": "dft", "energy_above_hull_meV_per_atom": 17, "magnetic_order": "none"}, "notes_on_the_results": {"notes": ["The direction of the lowest principal value lies along the normal to b and c.", "The conductivity would be 10% higher without four-phonon scattering, and 18% lower in the relaxation-time approximation.", "Our own correction for the longest sound waves, which phono3py's mesh samples poorly, gives 5% of the conductivity.", "By the fitted force constants, the lowest optical mode at Γ is 52 cm⁻¹, with 70% of its kinetic energy on Pt (37% on Pt1 and 33% on Pt2) and 21% on S; and the lowest mode of the waves that double the cell, at the zone-boundary point q = (1, 0, 0), is 18 cm⁻¹, moving the atoms mostly along c, with 70% of its kinetic energy on Pt (36% on Pt1 and 35% on Pt2), 18% on S and 12% on Se. Under 40 cm⁻¹ the fit can be off by tens of cm⁻¹, and can hide a weak instability. A mode can be low because its atoms are heavy, so these shares needn't show which atom is held most loosely.", "A separate calculation of its harmonic spectrum, by frozen waves, found no imaginary mode at its own wavevectors.", "The remaining notes are on the crystal's structure and ground state.", "At its size, the gap in r²SCAN+rVV10 is typically 20 to 40% too narrow, by our tests, and can be under half the real one."]}, "run_times": {"this_property": ["Drawing of randomly displaced supercells: 1 s on 4 vCPUs (AMD EPYC).", "r²SCAN+rVV10 single point, 122 runs: from 7 s (36 atoms, 2×2×2 k-mesh) to 36 s (60 atoms, 18 k-points) on 16 vCPUs, summing to 30 min.", "r²SCAN DFPT permittivity and Born charges with their ground state (12 atoms, 96 k-points, further k-points of its own for the field's response): 88 s on 16 vCPUs (AMD EPYC).", "phono3py and FourPhonon, phonon Boltzmann transport with three-phonon scattering and randomly sampled four-phonon processes, after a fit of force constants to given forces (12 atoms, 850 three-phonon q-points): 22 min on 16 vCPUs (AMD EPYC).", "Together these used 14 vCPU-hours."]}}